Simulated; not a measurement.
{"formula": "RbPbSb", "space_group": "Pnma", "property": "orbital make-up of the electronic states", "method": {"name": "r²SCAN+rVV10, with Löwdin's projections of the states", "program": "our DFT code", "known_error": "In our tests on 61 crystals, our DFT code and VASP agreed within 0.05 eV on a centre and 1 point on a share nine times in ten, but another choice of orbitals often changes a share by 10 to 60% of itself, and typically moves a centre by 0.1 eV, or by 0.3 for an early metal's d and 0.7 for a metal's p."}, "notes": ["Our DFT code projects the states on free atoms' orbitals, made orthogonal by Löwdin's method, and our own script averages over energy, so counts and shares are approximate.", "A shell's centre is the mean energy of the middle 80% of its filled states, over all its element's atoms, and its marks are the means around their 10% and 90% points. Its count includes its share of the bonds, so a formally empty shell has one too.", "Energies are from the valence-band top, and states are counted down to −17 eV. A shell may have gaps between its marks, so its centre is a mean and needn't be a level. Weight in a distant band can pull a mark far out, and the centre too.", "The shares of the highest filled and the lowest empty state are means over any states that are degenerate with them. Those within 0.3 eV can differ, since a flatter band nearby can outweigh that state.", "The rest of the states lies in shells that aren't named, such as most elements' outer s, or in no orbital, as between the atoms. Most metals' empty p shells aren't projected on, so their neighbours' counts and shares take in part of that weight.", "These states are calculated without spin–orbit coupling, which would split Pb 6p, Rb 4p and Sb 5p, and could mix or swap the make-up of the band edges.", "The remaining notes are on the crystal's structure and ground state.", "The ground state's two gaps alone don't show whether spin–orbit coupling has inverted the bands.", "Without spin–orbit coupling, the gap in r²SCAN+rVV10 of a compound of Pb, Bi or Po can be far wider than the real one, as it is in PbTe and Bi₂Te₃.", "With spin–orbit coupling a gap in r²SCAN+rVV10 is usually too narrow, unless the bands are inverted, so it needn't be nearer the real one than the gap without."], "structure": {"cell": {"a": 8.597, "b": 4.786, "c": 11.212}, "sites": [["Rb", "4c", 0.0197, 0.25, 0.1871], ["Pb", "4c", 0.148, 0.25, 0.5713], ["Sb", "4c", 0.2904, 0.25, 0.9068]], "relaxed_in": "r²SCAN+rVV10", "starting_structure": "a calculated one from the Alexandria database"}, "values": {"filled_shells": {"Rb 4p": {"electrons_per_atom": 6.0, "centre_eV": -12.56, "lower_mark_eV": -12.7, "upper_mark_eV": -12.5}, "Pb 6s": {"electrons_per_atom": 1.8, "centre_eV": -8.57, "lower_mark_eV": -10.9, "upper_mark_eV": -3.8}, "Pb 6p": {"electrons_per_atom": 2.2, "centre_eV": null, "lower_mark_eV": null, "upper_mark_eV": -1.3}, "Sb 5s": {"electrons_per_atom": 1.7, "centre_eV": -8.88, "lower_mark_eV": -10.9, "upper_mark_eV": -6.1}, "Sb 5p": {"electrons_per_atom": 3.8, "centre_eV": -2.12, "lower_mark_eV": -5.1, "upper_mark_eV": -0.8}}, "shares_within_0.3_eV_of_the_valence_band_top_percent": {"Sb 5p": 71, "Pb 6s": 12, "Pb 6p": 10, "Sb 5s": 1, "the rest": 5}, "shares_within_0.3_eV_of_the_conduction_band_bottom_percent": {"Pb 6p": 60, "Sb 5p": 11, "Sb 5s": 9, "Pb 6s": 2, "the rest": 18}, "shares_of_the_highest_filled_state_percent": {"Sb 5p": 82, "Pb 6s": 13, "Pb 6p": 2, "the rest": 3}, "shares_of_the_lowest_empty_state_percent": {"Pb 6p": 53, "Sb 5s": 18, "Sb 5p": 5, "Pb 6s": 1, "the rest": 23}}, "ground_state": {"method": "r²SCAN+rVV10", "program": "our DFT code", "energy_above_hull_meV_per_atom": 0, "magnetic_order": "none"}, "notes_on_the_results": {"notes": ["Part of Pb 6p lies far down, among the s bands, which pull its lower mark down to −8.2 eV, and can pull its centre too, which comes out at −2.91 eV, so neither is given as a value.", "The highest energy at which Rb 4p holds most of the states is −12.46 eV, and the next band begins 1.05 eV above that."]}, "run_times": {"this_property": ["Our DFT code, r²SCAN+rVV10 single point with density of states (12 atoms, 72 k-points, 420-point k-mesh for the density of states): 49 s on 16 vCPUs (Intel Xeon)."]}}